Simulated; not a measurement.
{"formula": "CaNiAl4", "space_group": "Cmcm", "property": "orbital make-up of the electronic states", "method": {"name": "r²SCAN, with Löwdin's projections of the states", "program": "our DFT code", "known_error": "In our tests on 61 crystals, our DFT code and VASP agreed within 0.05 eV on a centre and 1 point on a share nine times in ten, but another choice of orbitals often changes a share by 10 to 60% of itself, and typically moves a centre by 0.1 eV, or by 0.3 for an early metal's d and 0.7 for a metal's p."}, "notes": ["Our DFT code projects the states on free atoms' orbitals, made orthogonal by Löwdin's method, and our own script averages over energy, so counts and shares are approximate.", "A shell's centre is the mean energy of the middle 80% of its filled states, over all its element's atoms, and its marks are the means around their 10% and 90% points. Its count includes its share of the bonds, so a formally empty shell has one too.", "Energies are from the Fermi level, and states are counted down to −12 eV, or −17 for Al 3p. A shell may have gaps between its marks, so its centre is a mean and needn't be a level. Weight in a distant band can pull a mark far out, and the centre too.", "Densities of states are of both spins, and are converged to about 5%, except beside narrow peaks and in dips. Those at the Fermi level are averaged over about 0.1 eV, so beside a steep edge they take in its tail.", "The rest of the states lies in shells that aren't named, such as most elements' outer s, or in no orbital, as between the atoms. Most metals' empty p shells aren't projected on, so their neighbours' counts and shares take in part of that weight.", "The empty d shell of Ca is projected on for the shares, and not for the counts.", "The d shell of Ca is wide enough to take in part of the neighbours' states, so its weight at the Fermi level can be too high."], "values": {"filled_shells": {"Ni 3d": {"electrons_per_atom": 9.0, "centre_eV": -2.4, "lower_mark_eV": -3.5, "upper_mark_eV": -1.3}, "Al 3p": {"electrons_per_atom": 2.3, "centre_eV": -3.15, "lower_mark_eV": -7.1, "upper_mark_eV": -0.7}}, "states_at_the_fermi_level_per_eV_per_atom": 0.3, "mean_states_per_eV_per_atom_in_ranges_from_the_fermi_level": {"−1.5 to 0 eV": 0.5, "−0.3 to 0 eV": 0.32, "0 to 0.3 eV": 0.27, "0 to 1.5 eV": 0.28}, "shares_at_the_fermi_level_percent": {"Al 3p": 55, "Ca 3d": 16, "Ni 3d": 14, "the rest": 16}, "states_at_the_fermi_level_per_eV_per_atom_of_its_element": {"Ca 3d": 0.28, "Ni 3d": 0.25, "Al 3p": 0.25}}, "structure": {"cell": {"a": 4.058, "b": 15.555, "c": 6.628}, "sites": [["Ca", "4c", 0, 0.3793, 0.25], ["Ni", "4c", 0, 0.7256, 0.25], ["Al", "4a", 0, 0, 0], ["Al", "4c", 0, 0.5775, 0.25], ["Al", "8f", 0, 0.1902, 0.054]], "relaxed_in": "r²SCAN", "starting_structure": "a calculated one from the Open Quantum Materials Database"}, "ground_state": {"method": "r²SCAN", "program": "our DFT code", "energy_above_hull_meV_per_atom": 25, "magnetic_order": "none"}, "notes_on_the_results": {"notes": ["Within 1.5 eV of the Fermi level the density of states, per eV and atom and averaged over about 0.1 eV, is highest (0.69) at −1.35 eV. Within 1.5 eV of the Fermi level it is lowest (0.24) at +0.80 eV.", "The remaining notes are on the crystal's structure and ground state.", "Another structure of this formula, one from Alexandria in space group Pmma, lies 21 meV per atom below the crystal."]}, "run_times": {"this_property": ["Our DFT code, r²SCAN single point with density of states, 2 runs (12 atoms, 486 k-points, 2,890-point k-mesh for the density of states): 48 to 65 s each on 16 vCPUs (Intel Xeon).", "Of these, the runs added for the analysis of the shells (methods run: r²SCAN) used 17 vCPU-minutes.", "Of these, the runs added for the analysis of the Fermi level (methods run: r²SCAN) used 13 vCPU-minutes.", "A calculation may also rest on runs that weren't added for it."]}}